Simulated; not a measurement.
{"formula": "Tl3BS3", "space_group": "P2_1/m", "property": "point defect", "of": {"defect": "F on S's site", "site": ["S", "4f", 0.2497, 0.5881, 0.178]}, "method": {"name": "r²SCAN supercell at one k-point, searched from several starting structures in PBEsol, corrected for its size, and set against HSE06's band edges", "program": "VASP 6.6.1, with our DFT code for the band edges and the permittivity, and pydefect 0.10.1 for the correction"}, "notes": ["Charges from +1 to −1 were calculated, in a supercell of 56 atoms whose images lie 11.9 Å apart. There, at one mean-value k-point, away from Γ, VASP relaxed twelve defect structures with PBEsol, and then, with r²SCAN, the best at each charge that the defect held. A relaxation stops, often at its first step in the second functional, once it is predicted to gain under 4 meV more in the first or 8 meV in the second, and that gain is counted. One that runs out of steps may have up to 50 meV left. The size correction (after Kumagai and Oba) uses a static permittivity of 22 to 26 by axis. Of two sites it is on the one that is lowest at a charge of +1, by 0.02 eV in PBEsol. Its other charges were started only there, and on another site its levels may differ.", "The band edges are HSE06's, by our DFT code, 1.8 eV apart. Aligned by the mean electrostatic potential, HSE06's valence-band top lies 0.18 eV below r²SCAN's, and its conduction-band bottom 0.07 eV above r²SCAN's, whose gap is 1.52 eV with the supercell's settings. These values leave out spin–orbit coupling, which narrows the ground state's gap by 0.13 eV. Unless it is said below, a deep level stays put while those edges move, so its depth changes by that edge's shift.", "Only the nearest neighbours are listed, so longer bonds may be left out.", "The remaining notes are on the crystal's structure and ground state.", "The gap in r²SCAN is typically 20 to 30% too narrow, by our tests.", "With spin–orbit coupling a gap in r²SCAN is usually too narrow, so it needn't be nearer the real one than the gap without."], "caution": "Some of these results are doubtful; see the notes after them.", "structure": {"cell": {"a": 5.581, "b": 9.807, "c": 6.716, "beta": 97.71}, "sites": [["Tl", "2e", 0.1675, 0.25, 0.0168], ["Tl", "4f", 0.2772, 0.5517, 0.6728], ["B", "2e", 0.6102, 0.25, 0.7393], ["S", "2e", 0.3252, 0.25, 0.5713], ["S", "4f", 0.2497, 0.5881, 0.178]], "relaxed_in": "r²SCAN", "starting_structure": "a measured one from the Crystallography Open Database"}, "values": {"stable_charges": null, "transition_levels": null, "formation_energy_with_fermi_level_at_valence_band_top_eV": null, "formation_energy_with_fermi_level_in_mid_gap_eV": null}, "ground_state": {"method": "r²SCAN", "program": "our DFT code", "energy_above_hull_meV_per_atom": 0, "magnetic_order": "none"}, "notes_on_the_results": {"notes": ["The defect's levels aren't settled, since at a charge of −1 the whole cell rearranged. Started from the same rearrangement, the perfect supercell gains nothing that matters in PBEsol, so the rearrangement is the defect's own, and reaches too far for this cell.", "The study goes on without counting those runs of the defect, so none of the numbers below is settled. As the Fermi level rises through the gap, the defect's charge goes from +1 to 0. (+1/0) is shallow: no deeper state of its electron was found, and a hydrogen-like model with a calculated band mass of 0.34 free-electron masses binds it by under 0.01 eV.", "At a charge of +1, it has 1 B at 1.37 Å, where S had 1 B at 1.82 Å, and lies 0.4 Å off the site.", "Formation energy, not settled: 0.42 eV with the Fermi level in mid-gap (−0.46 eV at the valence-band top and 1.29 eV at the conduction-band bottom), under the conditions of growth that favour the defect most, with chemical potentials, counted from the elements at 0 K, of −4.13 eV for F and −0.93 eV for S, in equilibrium with solid Tl₂S from the Materials Project, solid TlBF₄ from the Materials Project and solid Tl₄B₉S₉ (structure by analogy). Where the energy is below zero, the defect would form until it had moved the Fermi level.", "At a charge of −1 at least one starting structure didn't settle, or rearranged the whole cell, and is left out."], "on_the_method": {"known_error": "Twenty donors' levels were 0.15 eV from measured ones on average, but the seven deeper than 0.1 eV were 0.4 off and the worst 1.4; formation energies were 0.5 eV off for Schottky and Frenkel pairs, nearly all in halides, and a like calculation of neutral oxygen vacancies was 0.8 eV off."}}, "run_times": {"this_property": ["Our DFT code, r²SCAN single point (14 atoms, 36 k-points): 4 s on 4 vCPUs (AMD EPYC).", "Our DFT code, r²SCAN single point (14 atoms, 120 k-points): 9 s on 16 vCPUs (Intel Xeon).", "Our DFT code, HSE06 single point with band energies (14 atoms, 32 k-points, bands at 6 k-points): 3.9 min on 16 vCPUs (Intel Xeon).", "Our DFT code, r²SCAN single point with band energies (14 atoms, 72 k-points, bands at 4 k-points): 10 s on 4 vCPUs (AMD EPYC).", "Our DFT code, r²SCAN DFPT Γ-point phonons, permittivity and Born charges with their ground state (14 atoms, 40 k-points, further k-points of its own for the field's response): 85 s on 16 vCPUs (AMD EPYC).", "Our DFT code, r²SCAN DFPT Γ-point phonons with their ground state (14 atoms, 168 k-points): 70 s on 16 vCPUs (AMD EPYC).", "pydefect, finite-size charge corrections, 12 runs: 1 to 3 s each on 4 vCPUs (AMD EPYC), summing to 29 s.", "Its runs, timed or not, include those on the perfect crystal, and any on an element, but not those behind its hull of competing phases."]}}